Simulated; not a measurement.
{"formula": "Cs3NpF7", "space_group": "Cm", "property": "effective masses", "method": {"name": "r²SCAN without spin–orbit coupling or phonons, as the bare bands' conductivity masses, averaged over each edge's carriers at 300 K", "program": "The DFT code and BoltzTraP2 26.3.1"}, "notes": ["A carrier's mass is the harmonic mean over directions.", "The distance to the next band is the least at one k-point, among the states within 0.1 eV of the edge.", "The masses are averaged over magnetic domains.", "The moments are held in their order, which a real crystal may have lost at 300 K. Another order, even of nearly the same energy, can halve or double a heavy mass.", "Values are capped at 50 mₑ. A heavier mass is only rough, and the interpolation's noise can make it far too light.", "In reality an actinide's 5f bands are much changed by spin–orbit coupling and by correlation, which are left out, so the figures for any edge that is made of them are only a rough guide.", "The remaining notes are on the crystal's structure and ground state.", "A partly filled 5f shell has several states in r²SCAN, and a calculation can end in one that is up to 0.1 eV per atom above the lowest, with another gap and another ranking of the magnetic orders.", "The ground state's moments on neptunium are the spins alone, without the orbital moments that spin–orbit coupling brings. The real moments on neptunium, and their order, may be quite different, or they may vanish.", "r²SCAN puts the filled 5f levels of neptunium too high and the empty ones too low, so the real gap may be much wider than r²SCAN's, as it was by 1.5 to 2 eV in our tests of three dioxides.", "With spin–orbit coupling a gap in r²SCAN is usually too narrow, so it needn't be nearer the real one than the gap without.", "r²SCAN can choose the wrong magnetic order, or give one to a crystal that really has none."], "caution": "Some of these results are doubtful; see the notes after them.", "structure": {"cell": {"a": 9.469, "b": 8.97, "c": 7.663, "beta": 124.33}, "sites": [["Cs", "2a", 0, 0, 0], ["Cs", "4b", -0.0001, 0.2611, 0.5082], ["Np", "2a", 0.458, 0, 0.9774], ["F", "2a", 0.1627, 0, 0.769], ["F", "2a", 0.367, 0, 0.1904], ["F", "2a", 0.6271, 0, 0.863], ["F", "4b", 0.1261, 0.3292, 0.212], ["F", "4b", 0.3706, 0.2056, 0.7772]], "relaxed_in": "r²SCAN", "starting_structure": "a calculated one from the Alexandria database"}, "values": {"electron_mass_mₑ": "over 50", "electron_masses_by_direction_mₑ": {"at 3° from the normal to the bc plane": "over 50", "along b": "over 50", "at 3° from c": "over 50"}, "electron_density_of_states_mass_mₑ": 38, "effective_density_of_conduction_states_at_300_K_per_cm3": 5.9e+21, "distance_to_the_next_conduction_band_of_its_spin_eV": 0.0, "hole_mass_mₑ": "over 50", "hole_masses_by_direction_mₑ": {"at 16° from the normal to the bc plane": "over 50", "along b": "over 50", "at 16° from c": "over 50"}, "hole_density_of_states_mass_mₑ": 43, "effective_density_of_valence_states_at_300_K_per_cm3": 7e+21, "distance_to_the_next_valence_band_of_its_spin_eV": 0.0}, "ground_state": {"method": "r²SCAN", "program": "dft", "energy_above_hull_meV_per_atom": 0, "magnetic_order": "antiferromagnetic"}, "notes_on_the_results": {"notes": ["Electrons: 5500 mₑ at 3° from the normal to the bc plane, 7300 along b and 10000 at 3° from c, with a harmonic mean of 7200. Their density-of-states mass, with all bands and valleys, is 38.1 mₑ. At the edge's own wavevector, the next band of its spin lies 0.01 eV higher. Among the states within 0.1 eV of the edge, that vertical distance falls to zero.", "Holes: 1100 mₑ at 16° from the normal to the bc plane, 11000 along b and 16000 at 16° from c, with a harmonic mean of 2700. Their density-of-states mass, with all bands and valleys, is 42.7 mₑ. At the edge's own wavevector, the next band of its spin lies 0.01 eV lower. Among the states within 0.1 eV of the edge, that vertical distance falls to zero.", "The gap of these bands, 1.96 eV, is well under HSE06's, 4.27, so their edges may be other states than the real ones, or have other shapes.", "The magnetic cell is twice as large as the crystal's primitive cell. That folds the bands, so the next band can be the same one, brought from another wavevector."], "on_the_method": {"known_error": "We have no test on magnets or on bands as narrow as its electrons' and holes', whose masses depend strongly on the functional, and whose real carriers often hop as small polarons."}}, "run_times": {"this_property": ["r²SCAN single point with band energies, 4 runs (22 atoms, 80 k-points, spin-polarised): from 4.8 min (bands at 24 k-points) to 10 min (bands at 320 k-points) on 16 vCPUs, summing to 29 min.", "BoltzTraP2, band interpolation and Boltzmann transport (22 atoms, 14 bands, 62 irreducible k-points): 4 s on 4 vCPUs (Intel Xeon).", "Together these used 7.8 vCPU-hours."]}}